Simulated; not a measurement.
{"formula": "KCaCdBr5", "space_group": "C2/c", "property": "orbital make-up of the electronic states", "method": {"name": "r²SCAN+rVV10, with Löwdin's projections of the states", "program": "our DFT code", "known_error": "In our tests on 61 crystals, our DFT code and VASP agreed within 0.05 eV on a centre and 1 point on a share nine times in ten, but another choice of orbitals often changes a share by 10 to 60% of itself, and typically moves a centre by 0.1 eV, or by 0.3 for an early metal's d and 0.7 for a metal's p."}, "notes": ["Our DFT code projects the states on free atoms' orbitals, made orthogonal by Löwdin's method, and our own script averages over energy, so counts and shares are approximate.", "A shell's centre is the mean energy of the middle 80% of its filled states, over all its element's atoms, and its marks are the means around their 10% and 90% points. Its count includes its share of the bonds, so a formally empty shell has one too.", "In our tests against measurement (in arXiv:1505.05245 and arXiv:2007.11150), r²SCAN put the d states of Zn and Cd 1.6 to 3.2 eV too high.", "Energies are from the valence-band top, and states are counted down to −17 eV. A shell may have gaps between its marks, so its centre is a mean and needn't be a level. Weight in a distant band can pull a mark far out, and the centre too.", "The shares of the highest filled and the lowest empty state are means over any states that are degenerate with them. Those within 0.3 eV can differ, since a flatter band nearby can outweigh that state.", "The empty d shell of Ca is projected on for the shares, and not for the counts.", "The d shell of Ca is wide enough to take in part of the neighbours' states, so its weight in the filled states can be too high.", "These states are calculated without spin–orbit coupling, which would split Br 4p.", "The remaining notes are on the crystal's structure and ground state.", "The gap of a halide in r²SCAN+rVV10 is typically 25 to 35% too narrow, by our tests."], "caution": "Some of these results are doubtful; see the notes after them.", "values": {"filled_shells": {"K 3p": {"electrons_per_atom": 6.0, "centre_eV": -11.92, "lower_mark_eV": -12.0, "upper_mark_eV": -11.9}, "Cd 4d": {"electrons_per_atom": 10.0, "centre_eV": -7.01, "lower_mark_eV": -7.1, "upper_mark_eV": -6.8}, "Br 4p": {"electrons_per_atom": 5.7, "centre_eV": -1.13, "lower_mark_eV": -2.4, "upper_mark_eV": -0.3}}, "shares_within_0.3_eV_of_the_valence_band_top_percent": {"Br 4p": 97, "Ca 3d": 1, "Cd 4d": 1, "the rest": 1}, "shares_within_0.3_eV_of_the_conduction_band_bottom_percent": {"Br 4p": 16, "Ca 3d": 5, "the rest": 79}, "shares_of_the_highest_filled_state_percent": {"Br 4p": 98, "Cd 4d": 1, "the rest": 1}, "shares_of_the_lowest_empty_state_percent": {"Br 4p": 12, "Ca 3d": 5, "the rest": 83}}, "structure": {"cell": {"a": 9.327, "b": 12.521, "c": 10.224, "beta": 112.34}, "sites": [["K", "4e", 0, 0.3495, 0.25], ["Ca", "4a", 0, 0, 0], ["Cd", "4e", 0, 0.682, 0.25], ["Br", "4e", 0, 0.0903, 0.25], ["Br", "8f", 0.1323, 0.2065, 0.6142], ["Br", "8f", 0.1808, 0.4393, 0.9556]], "relaxed_in": "r²SCAN+rVV10", "starting_structure": "a calculated one from the Alexandria database"}, "ground_state": {"method": "r²SCAN+rVV10", "program": "our DFT code", "energy_above_hull_meV_per_atom": 58, "magnetic_order": "none"}, "notes_on_the_results": {"notes": ["The highest energy at which K 3p holds most of the states is −11.84 eV, and the next band begins 4.75 eV above that.", "The rest of the states lies in shells that aren't named, such as most elements' outer s, or in no orbital, as between the atoms. At the conduction-band bottom it is so large that the named shells are a poor description. Most metals' empty p shells aren't projected on, so their neighbours' counts and shares take in part of that weight."]}, "run_times": {"this_property": ["Our DFT code, r²SCAN+rVV10 single point with density of states, 2 runs (16 atoms, 48 k-points, 384-point k-mesh for the density of states): 23 to 24 s each on 16 vCPUs (AMD EPYC).", "Of these, the runs added for the analysis of the shells (methods run: r²SCAN+rVV10) used 6.1 vCPU-minutes.", "Of these, the runs added for the analysis of the band edges (methods run: r²SCAN+rVV10) used 6.4 vCPU-minutes.", "A calculation may also rest on runs that weren't added for it."]}}